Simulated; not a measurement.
{"material": "amorphous B₆₀Li₂₅Si₁₅ oxide", "nominal_atomic_percent": {"B": 25.81, "Li": 10.75, "O": 56.99, "Si": 6.45}, "how_its_cells_were_made": "The learned potential PET-MAD-S 1.6 cooled 6 melts of about 99 atoms (starting temperature 2400 to 3500 K) at 67 to 97 K/ps, with its pressure corrected to DFT's, to 45% of their starting temperature, and then to 300 K in a few ps. VASP, in r²SCAN+rVV10 without spin, then relaxed each glass's atoms and volume at 0 K. Springs kept the hot anions from pairing. So fast a quench leaves more disorder than a real glass has, and the composition may really crystallise or unmix.", "cell": "Number 5 of 6. One cell's values scatter about the glass's.", "atoms_in_the_cell": {"B": 25, "Li": 11, "O": 57, "Si": 7}, "structure": {"method": "A learned potential's quench, last relaxed in r²SCAN+rVV10 by our DFT code.", "cubic_cell_side_angstrom": 10.343, "positions_angstrom": {"B": [[9.32, 2.36, 4.19], [6.06, 5.83, 3.98], [9.04, 9.01, 5.75], [4.67, 4.56, 0.73], [6.33, 0.74, 1.59], [5.58, 7.43, 5.63], [0.65, 4.2, 8.86], [0.64, 2.22, 1.16], [6.17, 1.04, 6.03], [7.23, 0.98, 3.81], [9.9, 7.47, 7.49], [7.98, 6.18, 2.45], [6.36, 5.15, 6.09], [5.77, 7.7, 10.32], [0.24, 0.22, 4.39], [9.37, 2.64, 7.72], [9.83, 8.73, 10.19], [8.51, 3.88, 5.82], [5.99, 3.07, 7.41], [2.07, 7.31, 7.63], [7.19, 9.44, 7.22], [2.31, 1.13, 5.7], [4.17, 1.15, 2.81], [3.96, 9.37, 9.64], [7.88, 7.86, 9.12]], "Li": [[6.15, 0.29, 9.01], [5.67, 6.1, 8.32], [0.96, 3.41, 5.94], [6.73, 8.34, 2.72], [9.7, 8.47, 2.56], [2.92, 3.4, 2.39], [5.53, 3.79, 2.83], [4.19, 2.96, 5.09], [4.25, 6.89, 2.15], [3.28, 1.11, 7.95], [2.75, 1.11, 10.33]], "O": [[2.41, 8.54, 7.18], [6.82, 1.22, 0.39], [10.3, 1.54, 3.83], [3.18, 0.28, 3.19], [6.08, 6.52, 6.49], [10.25, 4.73, 9.85], [6.75, 7.03, 9.57], [7.3, 9.08, 8.49], [0.09, 3.55, 7.77], [8.3, 7.36, 2.93], [0.75, 9.63, 3.34], [10.27, 9.51, 9.16], [0.4, 8.31, 0.83], [10.09, 3.23, 1.63], [3.11, 6.46, 7.98], [9.99, 8.21, 6.33], [5.67, 7.76, 1.3], [6.11, 2.49, 8.65], [5.57, 4.86, 4.83], [6.32, 0.59, 4.74], [9.36, 1.46, 8.34], [5.96, 4.4, 7.27], [8.73, 5.46, 1.54], [1.23, 0.34, 5.44], [9.31, 9.99, 4.86], [4.92, 8.51, 6.12], [5.68, 2.31, 6.28], [10.34, 1.2, 0.44], [6.81, 5.46, 2.91], [2.01, 4.32, 8.91], [7.22, 0.34, 2.57], [7.76, 4.96, 5.7], [9.56, 3.54, 4.94], [8.81, 7.18, 8.22], [8.34, 2.97, 6.87], [1.95, 2.3, 1.29], [4.11, 4.94, 1.87], [0.79, 6.88, 7.86], [7.96, 2.12, 4.02], [5.62, 3.53, 0.76], [5.72, 7.16, 4.25], [5.0, 0.67, 1.79], [4.33, 2.38, 3.3], [7.71, 8.85, 6.11], [3.46, 0.35, 6.15], [8.58, 8.29, 10.33], [2.6, 8.11, 2.19], [4.77, 8.26, 9.5], [2.67, 9.2, 10.17], [1.67, 1.23, 8.73], [6.49, 0.3, 7.1], [2.47, 2.45, 5.7], [4.3, 0.26, 9.27], [2.85, 8.48, 4.63], [2.27, 6.54, 0.15], [8.06, 3.5, 10.19], [4.37, 5.07, 9.8]], "Si": [[6.66, 2.74, 10.15], [3.4, 9.07, 6.03], [2.9, 5.59, 9.34], [1.98, 8.03, 0.69], [9.26, 4.24, 0.69], [0.26, 0.77, 9.23], [2.32, 9.27, 3.33]]}}, "density": {"method": "The volume that VASP's r²SCAN+rVV10 gave after the learned potential's quench.", "known_error": "It was 4% from the measured density (root mean square) in 45 oxide glasses and dense films.", "g_per_cm3": 2.18}, "thermal_conductivity": {"method": "Calculated by the harmonic theory of Allen and Feldman, in r²SCAN+rVV10 without spin, by our plane-wave PAW DFT code. That relaxed the cell's atoms again at its volume, to 0.003 eV/Å, and found its force constants by perturbation theory, at 500 eV and Γ. They were interpolated to 4×4×4 wavevectors, with the long-ranged forces of the Born charges. A mode's diffusivity sums its couplings to the others by the heat flux, and we gave that sum's delta function a Gaussian's standard deviation of 1.8 meV, which is four spacings of the lower half of the modes. The modes have Bose–Einstein statistics, and the structure is frozen at every temperature. Anharmonicity, the long free paths of sound waves, any electrons' heat and a film's interfaces are left out.", "known_error": "It usually reads low, and it failed its check on films. For about 55 bulk oxide glasses at room temperature, it gave a median 0.8 of the measured value, and 0.65 to 1.1 for eight in ten. About a quarter of those were measured as diffusivities, which we multiplied by our own heat capacities. For 19 oxide and nitride films the median was 0.8 too, but that range was 0.5 to 1.6, and it predicted the changes between one laboratory's films no better than assuming none. In–Zn and In–Ga–Zn oxides read 0.45 to 0.75, and no oxide of Hf or Zr could be checked. Other temperatures are nearly unchecked, and the cold values can be much lower still, as Si₃N₄'s was at 100 K.", "at_300_k_w_per_m_k": 0.781, "along_x_y_and_z_at_300_k_w_per_m_k": [0.876, 0.714, 0.752], "by_temperature_w_per_m_k": {"100 K": 0.367, "150 K": 0.514, "200 K": 0.625, "250 K": 0.712, "300 K": 0.781, "400 K": 0.883, "500 K": 0.955, "600 K": 1.0}}, "dielectric_response": {"method": "Perturbation theory in r²SCAN+rVV10 by our DFT code, on a shifted 2×2×2 mesh, with the ions' part from the harmonic modes at Γ. One soft mode can dominate that part in a cell.", "known_error": "These weren't themselves checked against measurements. In 356 oxide cells both constants were a median 2% above those of a method in VASP, whose static constant erred by about 25% against measured oxides. That one was 1.6 to 1.8 times too high for five of nine films with much La or Zr, and only 0.4 to 0.6 of the four highest measured constants, those of Nb₂O₅, SrTa₂O₆, LaLuO₃ and a bismuth borate.", "electronic_dielectric_constant": 2.34, "static_dielectric_constant": 4.97, "mean_born_charges_e": {"B": 2.22, "Li": 1.06, "O": -1.58, "Si": 3.25}}, "run_times": ["r²SCAN+rVV10 relaxation, perturbation theory with a field and Allen–Feldman sums in our DFT code (100 atoms): 294 s on 16 vCPUs (AMD EPYC)."]}